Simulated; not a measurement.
{"formula": "LaCrO3", "space_group": "Pm-3m", "property": "surface energy and band edges", "of": {"face": "(2 1 1)", "termination": "half a plane of O, with LaCrO at 0.79 Å beneath it as cut"}, "method": {"name": "r²SCAN+U (U = 1 eV on Cr) on a slab, with HSE06 for the band edges that are marked so", "program": "dft", "known_error": "Magnets with a gap are untested, and on ten faces of other crystals ionisation energies were on average 0.8 eV too low in r²SCAN and 0.4 eV off in HSE06, and up to 1.7 and 1.1 too low. No slab in those tests had a U."}, "notes": ["The slab was started in the crystal's magnetic order, and no other was tried at the face.", "The band edges are the crystal's own, and leave out the face's states in the gap.", "The moments are sizes, for each element's outermost atoms, however deep those lie. Each is within a sphere whose radius is about 0.4 of its atom's shortest bond, so a change in that bond at the face changes the value by that alone.", "The cut leaves half of one plane on each side, and a face that ends in a whole plane can have very different values.", "The cut breaks 27.2 La–O (2.74 Å) and 10.9 Cr–O (1.94 Å) bonds per nm², for the two new faces together.", "With a U, the d or f electrons at a face may have several states, and no other was sought.", "The slab is bare and stoichiometric. A learned potential (PET-OMat) chose its cut and starting positions, from which r²SCAN+U relaxed it, with its middle held. A reconstruction may have been missed.", "The remaining notes are on the crystal's structure and ground state.", "A real form can lie above another if it is made at high pressure or temperature. DFT can also misrank two forms, as r²SCAN puts rutile above anatase, and hcp Co above bcc.", "In our tests on oxides, the gap in r²SCAN with a U missed measured ones by 0.5 eV on average, and was about as often too wide as too narrow.", "r²SCAN+U can choose the wrong magnetic order, or give one to a crystal that really has none."], "caution": "Some of these results are doubtful; see the notes after them.", "values": {"surface_energy_J_per_m2": null, "ionisation_energy_eV": 5.16, "electron_affinity_eV": 2.7, "ionisation_energy_hse06_eV": 6.03, "electron_affinity_hse06_eV": 2.54, "gap_at_face_eV": 1.78, "filled_surface_states_above_valence_top_eV": 0.33, "empty_surface_states_below_conduction_bottom_eV": 0.34, "tensile_surface_stress_averaged_over_directions_N_per_m": 0.0, "outer_atoms_move_out_from_slab_middle_A": {"O": 0.3}, "moment_within_spheres_of_topmost_atoms_μB": {"Cr": 2.1}, "their_moment_within_spheres_in_the_crystal_μB": {"Cr": 2.31}}, "structure": {"cell": {"a": 3.875}, "sites": [["La", "1a", 0, 0, 0], ["Cr", "1b", 0.5, 0.5, 0.5], ["O", "3c", 0, 0.5, 0.5]], "relaxed_in": "r²SCAN+U (U = 1 eV on Cr)", "starting_structure": "a calculated one from the Materials Project", "slab": {"atoms": 110, "thickness_A": 17.4, "surface_cell": {"a": 5.48, "b": 13.42, "gamma": 90.0}}}, "ground_state": {"method": "r²SCAN+U", "program": "dft", "energy_above_hull_meV_per_atom": 40, "magnetic_order": "antiferromagnetic"}, "notes_on_the_results": {"notes": ["Relaxed in a learned potential, the crystal would itself distort in this face's cell. That may have lowered the surface energy by up to 0.62 J/m², so it isn't given as a value. The slab's free planes may have distorted too, so its other values are less sure.", "Relaxing moves O atoms by up to 1.2 Å, so the values are of a face that has rearranged, and may no longer end as it was cut.", "The surface stress isn't converged with thickness: a thinner slab gives 1.0 N/m.", "The remaining notes are on the crystal's structure and ground state.", "The crystal lies 40 meV per atom above another structure of this formula, a measured one (COD 2104121) in space group Pnma."]}, "run_times": {"this_property": ["The learned potential PET-OMat, first guess at the structure, which DFT may not use (10 atoms): 8 s on 4 vCPUs (AMD EPYC).", "The learned potential PET-OMat, screening and relaxations of candidate slabs, 3 runs (at most 96 atoms): from 54 s (1 face) to 3.0 min (7 faces) on 16 vCPUs, summing to 5.4 min.", "r²SCAN+U relaxation in a fixed cell, 9 runs (spin-polarised, cell with vacuum): from 29 s (60 atoms, 9 k-points, 5 steps) to 18 min (90 atoms, 25 k-points, 9 steps) on 16 vCPUs, summing to 40 min.", "r²SCAN+U single point, 15 runs (spin-polarised): from 17 s (60 atoms, 4 k-points, cell with vacuum) to 22 min (90 atoms, 49 k-points, cell with vacuum) on 16 vCPUs, summing to 40 min.", "r²SCAN+U single point, 4 runs (10 atoms, spin-polarised): from 7 s (320 k-points) to 16 s (126 k-points) on 4 vCPUs (AMD EPYC), summing to 38 s.", "r²SCAN+U single point with band energies, 3 runs (spin-polarised, cell with vacuum): from 2.0 min (90 atoms, 9 k-points, bands at 17 k-points) to 3.3 min (110 atoms, 8 k-points, bands at 22 k-points) on 16 vCPUs, summing to 8.1 min.", "r²SCAN+U single point with band energies (10 atoms, 4×4×4 k-mesh, bands at 1 k-point, spin-polarised): 4 s on 4 vCPUs (AMD EPYC).", "HSE06 single point (10 atoms, 4×4×4 k-mesh, spin-polarised): 9 s on 16 vCPUs (AMD EPYC).", "HSE06 single point, 4 runs (spin-polarised, cell with vacuum): from 2.5 min (40 atoms, 6 k-points) to 20 min (60 atoms, 9 k-points) on 16 vCPUs (Intel Xeon), summing to 34 min.", "Together these used 34 vCPU-hours.", "These runs were for 4 cuts of its faces together."]}}